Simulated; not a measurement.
{"formula": "Li2FeCl4", "space_group": "Imma", "property": "refractive index and optical absorption", "method": {"name": "r²SCAN+U by independent particles, moved to HSE06's gap, without excitons, local fields, phonons or spin–orbit coupling", "program": "dft", "known_error": "We have no test on magnets, and in our tests on 54 other crystals with direct gaps over 1.2 eV, it missed the refractive index measured below the gap by 3% on average."}, "notes": ["In a magnet one shift for all transitions is crude, and those within an ion's own shell, which colour many such crystals, are missing.", "The onsets share the error of HSE06's gap. In our tests on 44 magnetic insulators of 3d metals, HSE06 missed the measured gap, mostly an edge of absorption, by 0.7 eV on average, and was usually too wide.", "The remaining notes are on the crystal's structure and ground state.", "In our tests on five chlorides and bromides, the gap in r²SCAN with a U was up to 1.5 eV too narrow.", "r²SCAN+U can choose the wrong magnetic order, or give one to a crystal that really has none."], "caution": "Some of these results are doubtful; see the notes after them.", "structure": {"cell": {"a": 7.353, "b": 7.448, "c": 10.241}, "sites": [["Li", "4c", 0.25, 0.25, 0.25], ["Li", "4e", 0, 0.25, 0.6358], ["Fe", "4a", 0, 0, 0], ["Cl", "8h", 0, 0.0142, 0.2373], ["Cl", "8i", 0.2346, 0.25, 0.0004]], "relaxed_in": "r²SCAN+U (U = 2.5 eV on Fe)", "starting_structure": "a calculated one from the Materials Project"}, "values": {"refractive_index_at_long_wavelengths": 1.75, "electronic_permittivity": 3.06, "refractive_index_at_589_nm": 1.78, "refractive_index_at_589_nm_by_polarisation": {"along a": 1.76, "along b": 1.78, "along c": 1.79}, "birefringence_at_long_wavelengths": 0.031, "birefringence_at_589_nm": 0.035, "abbe_number": 39, "onset_of_direct_absorption_at_1_per_μm_eV": 4.1, "onset_above_band_gap_eV": 0.12, "onset_of_direct_absorption_at_10_per_μm_eV": 5.51, "direct_absorption_at_589_nm_per_μm": 0, "efficiency_of_an_ideal_solar_cell_0.5_μm_thick_by_direct_absorption_percent": 0.0}, "ground_state": {"method": "r²SCAN+U", "program": "dft", "energy_above_hull_meV_per_atom": 0, "magnetic_order": "antiferromagnetic"}, "notes_on_the_results": {"notes": ["Every transition is moved up by 0.58 eV, which makes the least direct gap 3.99 eV, as in HSE06. That is also its band gap, to within 0.02 eV.", "The transition across r²SCAN+U's least direct gap is forbidden or nearly so: its Kane energy 2|p|²/m is under 0.01 eV. The first transition at that point whose mean Kane energy is 1 eV or more lies 2.28 eV higher.", "Some polarisation reaches 1 per μm at 4.08 eV, but from 4.59 to 4.88 eV none does, and only at 5.07 eV do they all. By axis, it is first reached at 5.04 eV along a, 4.08 eV along b and 4.88 eV along c. In between, the strongest absorption falls back to 0.05 per μm, at 4.72 eV.", "Up to 11 eV, the mean ε₂, smoothed by 0.1 eV, has peaks of 0.14 at 4.4 eV, 1.1 at 5.7 eV, 1.3 at 7.1 eV and 4.7 at 10.0 eV.", "A weaker band lies below the main absorption, and the onset at 1 per μm may be either's."]}, "run_times": {"this_property": ["HSE06 single point with band energies (28 atoms, 12 k-points, bands at 7 k-points, spin-polarised): 70 s on 16 vCPUs (Intel Xeon).", "r²SCAN+U single point with independent-particle optics (28 atoms, 72 k-points, 36-point k-mesh for the optics, 228 bands, k·p interpolation between the k-points, spin-polarised): 1.9 min on 16 vCPUs (Intel Xeon).", "r²SCAN+U single point with independent-particle optics (28 atoms, 72 k-points, 1 k-point for the optics, 71 empty bands, spin-polarised): 83 s on 16 vCPUs (Intel Xeon).", "Together these used 71 vCPU-minutes."]}}